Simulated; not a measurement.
{"material": "ZrO2 with Al on 6.25% of the cation sites and compensating vacancies on 1.56% of the O sites, as a (111) film at 0% biaxial strain", "wanted": "its permittivity, stiffness and piezoelectric constants", "series": ["Fluorite oxides with 2 Al on cation sites and 1 anion vacancy, in a cell of 32 formula units, as a (111) film at 0% strain: the host changes", "ZrO2 with 2 X on cation sites and 1 anion vacancy, in a cell of 32 formula units, as a (111) film at 0% strain: the element X changes", "ZrO2 with 2n Al on cation sites and n anion vacancies, in a cell of 32 formula units, as a (111) film at 0% strain: the number n changes", "ZrO2 with 2 Al on cation sites and 1 anion vacancy, in a cell of 32 formula units, as a (111) film: the strain changes"], "method": "Plane-wave PAW DFT in our DFT code, at 0 K, in a neutral periodic cell of 32 formula units, Zr30Al2O63, with a smooth cutoff centred at 570 eV (510 in HSE06). Structures were searched with the learned potential PET-MAD, and relaxed on the forces of r²SCAN+rVV10. The cations are in one fixed quasi-random arrangement. Vacancies and guest anions are on the lowest sites that a search of each stress-free phase found. The search for the tetragonal phase leans against forms in which Hf and Zr lose their eighth bond, so such a form can lie lower. The film is a bulk cell with no surfaces, whose plane is held at this strain from the same composition's stress-free polar phase (positive is tensile). It can stretch and shear out of that plane. The other phases are clamped to that plane, each in the lowest of the orientations that fit it best. One that wasn't found may last in an orientation that fits less well. Values in r²SCAN, PBEsol and LDA are each relaxed again in that functional, on its own lattice. Gaps are between the last filled and the first empty level on four k-points that include Γ, after a search for lower electronic states, and HSE06's are on the r²SCAN+rVV10 structures. Optical permittivities and Born charges are by perturbation theory, on k-points that our DFT code refines. The ions' harmonic response, the stiffness and the Berry phases are by finite differences on the k-point (¼, ¼, ¼).", "definitions": "Permittivities are relative and at fixed strain, stiffnesses are at fixed field, and piezoelectric constants are the proper ones. All are those of one domain, with no part from moving walls, hopping defects or a change of phase. Axes 1, 2 and 3 are x, y and z, which lie along or near each cell's a, b and c. In the polar phase a is the long axis, and c points along the polarisation as counted from the fluorite structure. The tetragonal phase has a cell like the fluorite's, and its fourfold axis is that of its largest shift, which is usually a. d33f is along the normal of the film, with the plane across it clamped. A mean is a third of the trace. Stiffnesses are the slopes of the stress in the strained state, and C13 is that of σ3. The effective polar frequency is that at which one vibration with all the Born charges' strength would give the ions' part of the permittivity. The shifts are means along axis 3, for a field or a strain along it, and linearity is tested only there. Coordinations are Hoppe's effective ones.", "known_errors": ["Mean errors of r²SCAN+rVV10 against measurements at room temperature, with marks that were set beforehand: monoclinic and polar fluorites' static permittivity, 17% on 4 values (mark 25%); bulk yttria-stabilised zirconia's static permittivity, 21% on 4 values (mark 20%) and 44% on 1 change with doping, which misses; doped tetragonal and cubic films' static permittivity, 41% on 6 values (mark 25%), which misses; yttria-stabilised zirconia's optical permittivity, 9% on 1 value (mark 10%).", "For HfO2 and its alloys alone, the sizes were off by these amounts: static permittivity −31 to +145% (8 values).", "For ZrO2 and its alloys alone, the sizes were off by these amounts: static permittivity −11 to +27% (6 values); optical permittivity +9% (1 value).", "Laboratories differ by up to about half on these permittivities. Stiffnesses, piezoelectric constants, strained films and uncompensated vacancies weren't checked against measurements.", "Against denser k-meshes, in one or two doped cells, the semilocal permittivities, stiffnesses and e33 moved by 0.2% at most, and the shears' e by under 2%, but the one k-point splits tetragonal HfO2's two equal principal values by up to 6%.", "In 16 polar cells VASP, along our DFT code's patterns of shifts, differed on average by 2.9% in the ions' part of ε33, 3.7% in e33 and 0.6% in C33.", "In 3 doped hafnias, the standard deviation between two or three quasi-random arrangements was 0 to 2% in the monoclinic phase's mean static permittivity, 1 to 5% in the polar one's, 18 to 39% in the tetragonal one's and 7 to 43% in e33.", "In 5 doped zirconias, the standard deviation between two or three quasi-random arrangements was 0 to 1% in the monoclinic phase's mean static permittivity, 1 to 10% in the polar one's, 2 to 7% in the tetragonal one's and 3 to 32% in e33."], "doubts": ["Some of these results are doubtful; see the notes after them."], "phases": {"polar orthorhombic (Pca2₁)": {"mean_static_permittivity": {"r²SCAN+rVV10": 29.2, "r²SCAN": 29.5, "PBEsol": 31.0, "LDA": 29.6}, "static_permittivity_normal_to_the_film": {"r²SCAN+rVV10": 30.7, "r²SCAN": 30.6, "PBEsol": 33.3, "LDA": 32.5}, "static_permittivity_11_22_33": {"r²SCAN+rVV10": [20.9, 28.2, 38.7], "r²SCAN": [21.2, 29.4, 37.9], "PBEsol": [22.3, 29.7, 40.9], "LDA": [21.3, 27.7, 39.7]}, "mean_optical_permittivity": {"r²SCAN+rVV10": 4.94, "r²SCAN": 4.91, "PBEsol": 5.39, "LDA": 5.37}, "e33_C_per_m2": {"r²SCAN+rVV10": -1.51, "r²SCAN": -1.15, "PBEsol": -1.61, "LDA": -1.92}, "e31_C_per_m2": {"r²SCAN+rVV10": -1.24, "r²SCAN": -1.25, "PBEsol": -1.29, "LDA": -1.08}, "e32_C_per_m2": {"r²SCAN+rVV10": -2.08, "r²SCAN": -1.86, "PBEsol": -2.13, "LDA": -2.05}, "e15_C_per_m2": {"r²SCAN+rVV10": -0.15, "r²SCAN": -0.17, "PBEsol": -0.24, "LDA": -0.23}, "e24_C_per_m2": {"r²SCAN+rVV10": 1.03, "r²SCAN": 1.05, "PBEsol": 1.07, "LDA": 1.03}, "d33f_pm_per_V": {"r²SCAN+rVV10": -3.59, "r²SCAN": -2.99, "PBEsol": -4.17, "LDA": -3.94}, "C11_C22_C33_GPa": {"r²SCAN+rVV10": [317, 380, 389], "r²SCAN": [296, 379, 389], "PBEsol": [306, 365, 372], "LDA": [347, 389, 389]}, "C23_C13_C12_GPa": {"r²SCAN+rVV10": [131, 101, 125], "r²SCAN": [132, 94, 118], "PBEsol": [127, 98, 123], "LDA": [135, 117, 141]}, "C44_C55_C66_GPa": {"r²SCAN+rVV10": [69, 51, 92], "r²SCAN": [69, 49, 86], "PBEsol": [62, 45, 88], "LDA": [68, 52, 100]}, "gap_eV": {"r²SCAN+rVV10": 4.04, "r²SCAN": 4.06, "PBEsol": 3.59, "LDA": 3.6, "HSE06": 5.16}, "lattice_constants_A": {"r²SCAN+rVV10": [5.264, 5.045, 5.059], "r²SCAN": [5.285, 5.054, 5.072], "PBEsol": [5.246, 5.034, 5.047], "LDA": [5.191, 5.004, 5.006]}, "what_explains_them_in_r²SCAN+rVV10": {"volume_per_cation_site_A3": 33.59, "density_g_per_cm3": 5.869, "by_element": {"Al": {"coordination": 4.9, "bond_A": 1.891, "bader_charge_e": 2.59, "mean_born_charge_e": 3.37, "shift_against_O_pm_per_MV_per_cm": 1.37, "shift_against_O_pm_per_percent_of_strain": -1.48}, "Zr": {"coordination": 6.5, "bond_A": 2.136, "bader_charge_e": 2.69, "mean_born_charge_e": 5.33, "shift_against_O_pm_per_MV_per_cm": 1.49, "shift_against_O_pm_per_percent_of_strain": -1.07}, "O": {"coordination": 3.2, "bond_A": 2.117, "bader_charge_e": -1.36, "mean_born_charge_e": -2.64}}, "mean_stress_in_the_plane_GPa": -0.2, "anions'_mean_polar_shift_A": 0.223, "vacancies'_and_guest_anions'_sites": [{"what": "anion vacancy", "bonded_sites": ["Al", "Zr", "Zr"], "nearest_dopant_A": 2.1}], "effective_polar_frequency_per_cm": 275, "ions'_part_of_the_permittivity_33": {"linear": 33.7, "between fields of ±1 MV/cm": 34.0}, "with_the_ions_clamped": {"e33_C_per_m2": 0.55, "C33_GPa": 437}, "ions'_part_of_e33_C_per_m2": {"linear": -2.07, "between strains of ±0.5%": -2.08}}}, "tetragonal (P4₂/nmc)": {"orientation": "It has its fourfold axis at about 55° to the film's normal.", "mean_static_permittivity": {"r²SCAN+rVV10": 41.8, "r²SCAN": 45.6, "PBEsol": 44.0, "LDA": 38.1}, "static_permittivity_normal_to_the_film": {"r²SCAN+rVV10": 36.4, "r²SCAN": 34.1, "PBEsol": 38.0, "LDA": 36.6}, "static_permittivity's_principal_values": {"r²SCAN+rVV10": [19.0, 46.1, 60.3], "r²SCAN": [18.8, 42.1, 75.7], "PBEsol": [20.4, 48.0, 63.8], "LDA": [21.2, 44.7, 48.5]}, "mean_optical_permittivity": {"r²SCAN+rVV10": 4.96, "r²SCAN": 4.92, "PBEsol": 5.41, "LDA": 5.44}, "gap_eV": {"r²SCAN+rVV10": 4.27, "r²SCAN": 4.28, "PBEsol": 3.84, "LDA": 3.93, "HSE06": 5.4}, "lattice_constants_A": {"r²SCAN+rVV10": [5.218, 5.067, 5.075], "r²SCAN": [5.244, 5.082, 5.09], "PBEsol": [5.196, 5.057, 5.064], "LDA": [5.122, 5.016, 5.025]}, "share_of_Hf_and_Zr_with_eight_bonds_of_those_that_vacancies_allow": {"r²SCAN+rVV10": 0.88, "r²SCAN": 0.88, "PBEsol": 0.91, "LDA": 0.99}, "what_explains_them_in_r²SCAN+rVV10": {"angles_deg": [89.7, 90.4, 90.2], "volume_per_cation_site_A3": 33.54, "density_g_per_cm3": 5.877, "by_element": {"Al": {"coordination": 4.0, "bond_A": 1.826, "bader_charge_e": 2.58, "mean_born_charge_e": 3.24, "shift_against_O_pm_per_MV_per_cm": 0.85}, "Zr": {"coordination": 6.4, "bond_A": 2.142, "bader_charge_e": 2.69, "mean_born_charge_e": 5.35, "shift_against_O_pm_per_MV_per_cm": 2.06}, "O": {"coordination": 3.1, "bond_A": 2.114, "bader_charge_e": -1.36, "mean_born_charge_e": -2.65}}, "mean_stress_in_the_plane_GPa": 1.7, "anions'_mean_tetragonal_shift_along_a_b_c_A": [0.29, 0.0, 0.05], "vacancies'_and_guest_anions'_sites": [{"what": "anion vacancy", "bonded_sites": ["Al", "Zr", "Zr", "Zr"], "nearest_dopant_A": 2.4}], "effective_polar_frequency_per_cm": 223, "ions'_part_of_the_permittivity_33": {"linear": 48.4, "between fields of ±1 MV/cm": 48.5}}}, "monoclinic (P2₁/c)": {"not_found": "It relaxed to a structure nearer to the tetragonal phase. It ended 0.26 Å rms from the pure tetragonal phase, with 1 atom over 0.7 Å from its sites, and 18% of the way to the polar phase."}}, "r²SCAN+rVV10_structure_of_the_polar_phase": {"cell_A": [[10.527, 0.003, -0.02], [0.014, 10.09, -0.02], [0.014, 0.003, 10.118]], "fractional_positions": {"Al": "0.0007 0.0005 0.9944; 0.7822 0.5045 0.7306", "Zr": "0.9861 0.9947 0.4990; 0.0116 0.7629 0.7560; 0.0138 0.7680 0.2406; 0.9778 0.4920 0.9944; 0.9893 0.4984 0.4974; 0.0001 0.2510 0.7504; 0.0173 0.2545 0.2510; 0.7641 0.9895 0.7575; 0.7569 0.9904 0.2525; 0.7332 0.7391 0.9801; 0.7364 0.7584 0.5007; 0.7672 0.4906 0.2546; 0.7299 0.2696 0.9856; 0.7397 0.2675 0.5142; 0.4943 0.9899 0.0017; 0.4868 0.9927 0.5037; 0.5113 0.7485 0.7472; 0.5185 0.7528 0.2487; 0.4763 0.4871 0.0050; 0.4868 0.4926 0.5054; 0.5078 0.2558 0.7505; 0.5235 0.2574 0.2585; 0.2632 0.9911 0.7560; 0.2698 0.9928 0.2506; 0.2367 0.7562 0.0012; 0.2332 0.7597 0.5008; 0.2565 0.4923 0.7507; 0.2640 0.4892 0.2549; 0.2287 0.2514 0.0017; 0.2365 0.2588 0.5044", "O": "0.8606 0.8530 0.8709; 0.8856 0.8638 0.6216; 0.8614 0.8565 0.3681; 0.9046 0.9161 0.1190; 0.9240 0.5967 0.8205; 0.8178 0.5958 0.5738; 0.9337 0.5957 0.3197; 0.8183 0.5926 0.0807; 0.8405 0.3773 0.8613; 0.8900 0.3712 0.6253; 0.8677 0.3584 0.3751; 0.8824 0.3411 0.1157; 0.9117 0.1080 0.8778; 0.8339 0.1123 0.6077; 0.9242 0.0974 0.3300; 0.6103 0.8801 0.8712; 0.6378 0.8974 0.6234; 0.6148 0.8940 0.3711; 0.6516 0.8757 0.1200; 0.6793 0.6361 0.8121; 0.5643 0.6655 0.5652; 0.6823 0.6547 0.3251; 0.5652 0.6515 0.0692; 0.5904 0.3701 0.8913; 0.6447 0.4024 0.6428; 0.6184 0.3931 0.3840; 0.6346 0.3905 0.1304; 0.6681 0.1448 0.8344; 0.5730 0.1620 0.5776; 0.6858 0.1562 0.3416; 0.6120 0.1309 0.0984; 0.3623 0.8558 0.8761; 0.3849 0.8582 0.6263; 0.3657 0.8567 0.3755; 0.3987 0.8592 0.1240; 0.4252 0.5893 0.8256; 0.3175 0.5936 0.5744; 0.4327 0.5882 0.3225; 0.3116 0.5889 0.0778; 0.3473 0.3580 0.8762; 0.3850 0.3606 0.6278; 0.3686 0.3554 0.3795; 0.3860 0.3490 0.1289; 0.4268 0.0934 0.8332; 0.3238 0.0960 0.5817; 0.4354 0.0931 0.3280; 0.3310 0.0944 0.0764; 0.1061 0.9025 0.8870; 0.1352 0.8955 0.6292; 0.1126 0.8950 0.3768; 0.1541 0.8795 0.1338; 0.1766 0.6610 0.8243; 0.0678 0.6617 0.5769; 0.1785 0.6574 0.3243; 0.0590 0.6616 0.0662; 0.0980 0.3863 0.8724; 0.1346 0.3922 0.6243; 0.1175 0.3917 0.3748; 0.1325 0.3895 0.1235; 0.1709 0.1550 0.8243; 0.0704 0.1566 0.5779; 0.1823 0.1558 0.3292; 0.0716 0.1386 0.0828"}}, "notes_on_the_results": {"doubts": ["The methods disagree widely on the polar phase's e33, in C/m²: from -1.92 to -1.15."]}, "run_times": ["one phase's search with PET-MAD, and its r²SCAN+rVV10 relaxations in our DFT code, 6 runs (95 atoms): 612 to 2,609 s each on 4 vCPUs (AMD EPYC).", "one phase's r²SCAN+rVV10 relaxations in our DFT code as a clamped film, with starts and steps from PET-MAD, 3 runs (95 atoms): 207 to 630 s each on 8 vCPUs (AMD EPYC 9755, Intel Xeon).", "r²SCAN+rVV10 relaxations and responses to fields and strains, for 2 phases, in our DFT code (95 atoms): 5,682 s on 16 vCPUs (Intel Xeon).", "the phases relaxed again in r²SCAN, in our DFT code, with steps from PET-MAD (95 atoms): 541 s on 8 vCPUs (Intel Xeon).", "r²SCAN relaxations and responses to fields and strains, for 2 phases, in our DFT code (95 atoms): 1,359 s on 16 vCPUs (Intel Xeon).", "the phases relaxed again in PBEsol, in our DFT code, with steps from PET-MAD (95 atoms): 122 s on 8 vCPUs (AMD EPYC).", "PBEsol relaxations and responses to fields and strains, for 2 phases, in our DFT code (95 atoms): 614 s on 16 vCPUs (AMD EPYC).", "the phases relaxed again in LDA, in our DFT code, with steps from PET-MAD (95 atoms): 167 s on 8 vCPUs (AMD EPYC).", "LDA relaxations and responses to fields and strains, for 2 phases, in our DFT code (95 atoms): 535 s on 16 vCPUs (AMD EPYC).", "HSE06 single points in our DFT code, with a search for lower electronic states (95 atoms): 399 s on 16 vCPUs (Intel Xeon)."]}